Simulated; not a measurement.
{"fragment": "cyclo[CCH(O)CH2CH2CCHCH2CH2]", "formula": "C8H10O", "face": "Ir(111)", "about": "Part of a network of reactions for the thermal atomic layer deposition of Ir on itself. The slab was cut from the crystal at rev-vdW-DF2's lattice (a = 3.859 Å), and is 11.1 Å thick, with its lowest 67% of atoms held. In rev-vdW-DF2's tests of this slab with Cl, CO and an adatom, a finer k-mesh than the energies' moved an energy of adsorption by up to 0.02 eV (1.0%), a wider cell (where the site was the same) by 0.05 eV (2.3%), and more held layers by 0.06 eV (2.9%), where the percentages are of those energies' mean size.", "method": "Plane-wave PAW DFT. rev-vdW-DF2 made the structures and vibrations, from starts that learned potentials proposed, and r²SCAN+rVV10, optB88-vdW and RPBE are single points on those structures. optB88-vdW is close kin to rev-vdW-DF2, so their agreement shows little, and RPBE has no dispersion, so it binds large fragments too weakly. A star marks what is adsorbed. Each fragment is alone in its cell on a clean face, where a film that grows is crowded and rough. Energies are electronic, with no zero-point energy unless they say so. The slab is Ir96, with its lowest 64 atoms held, in a cell of 1.03 nm² by 27.5 Å, with a dipole correction. Its k-mesh is 2×2 shifted for structures and 3×3 shifted for energies, which are extrapolated from a Gaussian smearing of 0.2 eV. Each energy had a search for lower electronic states. rev-vdW-DF2's also tested for a magnet, and the other methods have spin only where it found one. Free molecules and solids were relaxed in rev-vdW-DF2 too, in cells and meshes of their own, and each method has one cutoff for them and the slab. Atoms count as bonded within 1.22 times the sum of their covalent radii plus 0.1 Å, and hollows of different stacking aren't told apart. Wavenumbers are with the slab held still, so by the reduced mass the stretch of a bond to one of its atoms is too low, by up to about half where that atom is much the lighter.", "search": "The learned potential PET-MAD relaxed 112 starts, which were made by docking it at random sites. It then tried 96 changes to the lowest. Another learned potential relaxed 144 more starts. DFT relaxed 2 of the proposed structures.", "known_errors": ["Against 9 binding energies of H, O and small molecules on Ru, Rh and Ir, derived from measurements, the mean absolute error was 0.33 eV (29% of the mean size) in rev-vdW-DF2, 0.49 (43%) in r²SCAN+rVV10, 0.33 (29%) in optB88-vdW and 0.29 (25%) in RPBE. In rev-vdW-DF2, all of them were too strong. RPBE's error is mostly that of NH₃ and two alkanes, which it binds too weakly or not at all. In rev-vdW-DF2, 7 differences between them of over 0.2 eV (0.61 on average) were 25% off, and 100% had the right sign. So rev-vdW-DF2 missed our pass mark (0.2 eV and 25%, with differences under 50% off and 85% right in sign). Trends between faces are barely tested. No measured case had a halogen, a precursor or a large ligand, or was on Mo or a compound.", "A random 75 early fragments were searched again, about three times as hard and from another seed. In rev-vdW-DF2 that found a state over 0.1 eV lower (3% of a mean formation energy) in 6 of them, by at most 0.8 eV. The larger ones among them had had about 50 to 65 starts on PET-MAD, where later ones have 112."], "first_starts_that_became_something_else_on_PET-MAD": {"cyclo[C(O)CCH2CH2CHCCH2CH2]* + H*": 15, "[O][CH]1[CH2][CH2][C]2[CH][CH2][CH2][C]21*": 8, "cyclo[CCCH2CH2CCH(O)CH2CH2]* + H*": 7, "cyclo[C(O)CH2CH2CHCCH2CH2CH]*": 7, "others": 20}, "formation_energy_eV": {"reaction": "H2O(g) + 8 CH4(g) → cyclo[CCH(O)CH2CH2CCHCH2CH2]* + 12 H2(g)", "rev-vdW-DF2": 6.71, "r²SCAN+rVV10": 7.36, "optB88-vdW": 6.82, "RPBE": 10.31, "range": "3.60 eV, 46% of their mean size (0.65 eV without RPBE)", "signs": "agree"}, "in_rev-vdW-DF2": {"bonded": "O to 1 Ir; C to 2 Ir (×2); H to 1 Ir; C to 1 Ir", "bonds_to_the_slab_Å": {"O1–Ir(s)": [1.97], "C4–Ir(s)": [2.09, 2.11], "H7–Ir(s)": [1.93], "C11–Ir(s)": [2.15], "C13–Ir(s)": [2.08, 2.12]}, "own_bonds_Å": {"O1–C2": 1.41, "C2–C4": 1.52, "C4–C5": 1.53, "C5–H7": 1.15, "C5–C8": 1.54, "C8–C11": 1.53, "C11–C13": 1.49, "C13–C14": 1.52, "C2–C17": 1.55, "C14–C17": 1.54}, "bader_charge_e": -0.68, "bader_charges_e": {"O1": -0.92, "C2": 0.52, "C4": -0.21, "C5": -0.0, "C8": 0.04, "C11": -0.08, "C13": -0.2, "C14": 0.04, "C17": 0.04}, "work_function_eV": {"clean": 5.75, "with_it": 4.54}, "d_band_centre_of_the_bonded_atoms_when_clean_eV": -2.13, "largest_move_of_a_slab_atom_Å": 0.16, "wavenumbers_cm-1": "128 141 181 214 224 286 292 334 369 383 413 461 469 543 567 628 645 697 780 799 814 833 867 915 939 948 988 991 1020 1044 1063 1109 1121 1129 1150 1185 1197 1226 1246 1254 1272 1305 1308 1385 1405 1438 1464 2328 2773 2813 2890 2907 2911 2923 2955 2958 2998", "poses_and_their_eV_above_it_on_the_structures_mesh": [["O to 1 Ir; C to 2 Ir (×2); H to 1 Ir; C to 1 Ir", 0.0], ["O to 1 Ir; C to 2 Ir (×2); H to 1 Ir; C to 1 Ir", 0.38]], "structure_Å": "O1 0.00 0.00 2.03; C2 1.05 0.69 2.68; H3 1.53 -0.04 3.37; C4 2.13 1.22 1.75; C5 3.25 1.95 2.49; H6 3.61 1.33 3.33; H7 4.22 1.97 1.87; C8 3.02 3.40 2.96; H9 4.00 3.90 3.04; H10 2.61 3.39 3.99; C11 2.09 4.26 2.10; H12 1.95 5.24 2.58; C13 0.79 3.62 1.73; C14 -0.13 3.02 2.78; H15 -1.09 2.71 2.30; H16 -0.40 3.81 3.51; C17 0.42 1.80 3.56; H18 1.16 2.11 4.31; H19 -0.41 1.34 4.11; Ir(s) -0.07 -0.08 0.06; Ir(s) 2.70 -0.02 0.13; Ir(s) 1.34 2.32 0.16; Ir(s) 4.14 2.32 -0.03; Ir(s) 2.74 4.68 0.10; Ir(s) -0.02 4.65 0.10"}, "run_times": ["a search for a fragment's poses with the learned potential PET-MAD (115 atoms): 748 s on 16 vCPUs (AMD EPYC).", "relaxations with a learned potential, and not DFT (115 atoms): 12 s on one shared H100.", "rev-vdW-DF2 relaxation of a slab, 3 runs (96 to 115 atoms): 58 to 167 s each on 16 vCPUs (AMD EPYC).", "rev-vdW-DF2 single point on a slab, with a search for lower electronic states, 3 runs (96 to 115 atoms): 30 to 1,098 s each on 16 vCPUs (AMD EPYC).", "r²SCAN+rVV10 single point on a slab, with a search for lower electronic states, 2 runs (96 to 115 atoms): 206 to 383 s each on 16 vCPUs (AMD EPYC).", "optB88-vdW single point on a slab, with a search for lower electronic states, 2 runs (96 to 115 atoms): 52 to 98 s each on 16 vCPUs (AMD EPYC).", "RPBE single point on a slab, with a search for lower electronic states, 2 runs (96 to 115 atoms): 39 to 90 s each on 16 vCPUs (AMD EPYC).", "rev-vdW-DF2 force constants of an adsorbate by finite differences in the DFT code, 4 runs (115 atoms): 701 to 1,010 s each on 16 vCPUs (AMD EPYC)."]}